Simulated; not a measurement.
{"formula": "CrVSe3", "space_group": "P2_1/m", "property": "Bader charges", "method": {"name": "r²SCAN, with Bader's analysis of the density", "program": "our DFT code", "known_error": "In our tests on over 100 crystals, our DFT code's and VASP's mean charges of an element differed by 0.01 e in the median, and by about 0.3 e at most, in perchlorates, where our DFT code's match a calculation with all the electrons."}, "notes": ["Sites are numbered by element in the order of the structure's list, and are given only where an element's atoms differ by 0.05 e or more.", "A Bader charge is not an oxidation state: in a salt it's usually smaller, and in an alloy it also counts how the atoms share the space.", "Our own script averages the atoms' charges, and gives any maximum of the density on a bond between two like atoms of a non-metal or metalloid to those atoms.", "The remaining notes are on the crystal's structure and ground state.", "r²SCAN can choose the wrong magnetic order, or give one to a crystal that really has none."], "caution": "The crystal's structure or ground state is in some doubt; see the notes after the results.", "structure": {"cell": {"a": 6.422, "b": 3.653, "c": 8.931, "beta": 104.84}, "sites": [["Cr", "2e", 0.2342, 0.25, 0.4903], ["V", "2e", 0.3846, 0.25, 0.8588], ["Se", "2e", 0.5325, 0.25, 0.3399], ["Se", "2e", 0.7563, 0.25, 1.0027], ["Se", "2e", 0.9845, 0.25, 0.6647]], "relaxed_in": "r²SCAN", "starting_structure": "a calculated one from the Alexandria database"}, "values": {"mean_charges_e": {"Cr": 1.25, "V": 1.35, "Se": -0.87}, "charges_of_unlike_sites_e": {"Se1": -0.98, "Se2": -0.8, "Se3": -0.82}, "mean_basin_volumes_Å3": {"Cr": 10.6, "V": 10.6, "Se": 26.7}}, "ground_state": {"method": "r²SCAN", "program": "our DFT code", "energy_above_hull_meV_per_atom": 17, "magnetic_order": "antiferromagnetic"}, "notes_on_the_results": {"notes": ["The remaining notes are on the crystal's structure and ground state.", "Without a U, the gap in r²SCAN of a compound with moments on an open d shell can be several times too narrow."]}, "run_times": {"this_property": ["Our DFT code, r²SCAN single point with Bader charges (20 atoms, 216 k-points, spin-polarised): 2.2 min on 16 vCPUs (AMD EPYC)."]}}